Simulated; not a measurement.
{"formula": "Sr3CrSbO7", "space_group": "I4mm", "property": "electronic permittivity and Born charges", "method": {"name": "HSE06 perturbation theory, with the ions held, on the structure from r²SCAN+U (U = 1 eV on Cr), in its magnetic order and averaged over that order's domains", "program": "dft", "known_error": "In our tests of HSE06 on 15 magnetic insulators, beside four in which it gave no value or didn't finish, the electronic permittivity was typically 6% from the measured one, and no crystal's mean error was much over 10%, except in two compounds of Eu, whose values were 20 and 51% too high."}, "notes": ["The indices and the reflectance, at normal incidence, hold well below the gap and above the vibrations, and the polarisability is by Clausius and Mossotti's relation.", "Tensors have x along a and y in the plane of a and b, and a Born tensor is that of the atom at its site's listed position, with a row for each direction of the field. An element's sites are numbered in the structure's order.", "The structure's stability wasn't tested in HSE06.", "The values leave out spin–orbit coupling.", "The remaining notes are on the crystal's structure and ground state.", "In our tests on oxides, the gap in r²SCAN with a U missed measured ones by 0.5 eV on average, and was about as often too wide as too narrow.", "r²SCAN+U can choose the wrong magnetic order, or give one to a crystal that really has none."], "caution": "Some of these results are doubtful; see the notes after them.", "values": {"electronic_permittivity": 3.83, "refractive_index": 1.96, "principal_refractive_indices": [1.957, 1.957, 1.957], "birefringence": 0.0, "reflectance_below_the_gap": 0.105, "electronic_polarisability_Å3_per_formula_unit": 18.7, "electronic_permittivity_tensor": [[3.83, 0, 0], [0, 3.83, 0], [0, 0, 3.83]], "born_charges_e": [{"site": "Sr1", "mean": 2.46, "tensor": [[2.48, 0, 0], [0, 2.48, 0], [0, 0, 2.41]]}, {"site": "Sr2", "mean": 2.53, "tensor": [[2.58, 0, 0], [0, 2.58, 0], [0, 0, 2.42]]}, {"site": "Sr3", "mean": 2.53, "tensor": [[2.31, 0, 0], [0, 2.31, 0], [0, 0, 2.98]]}, {"site": "Cr", "mean": 3.44, "tensor": [[3.71, 0, 0], [0, 3.71, 0], [0, 0, 2.89]]}, {"site": "Sb", "mean": 4.99, "tensor": [[5.36, 0, 0], [0, 5.36, 0], [0, 0, 4.25]]}, {"site": "O1", "mean": -2.25, "tensor": [[-1.79, 0, 0], [0, -1.79, 0], [0, 0, -3.15]]}, {"site": "O2", "mean": -2.08, "tensor": [[-1.68, 0, 0], [0, -1.68, 0], [0, 0, -2.87]]}, {"site": "O3", "mean": -2.14, "tensor": [[-1.92, 0, 0], [0, -1.92, 0], [0, 0, -2.58]]}, {"site": "O4", "mean": -2.41, "tensor": [[-3.74, 0, 0], [0, -1.95, 0], [0, 0, -1.54]]}, {"site": "O5", "mean": -2.33, "tensor": [[-3.75, 0, 0], [0, -1.6, 0], [0, 0, -1.63]]}]}, "structure": {"cell": {"a": 3.942, "c": 20.743}, "sites": [["Sr", "2a", 0, 0, 0], ["Sr", "2a", 0, 0, 0.1628], ["Sr", "2a", 0, 0, 0.3712], ["Cr", "2a", 0, 0, 0.5773], ["Sb", "2a", 0, 0, 0.7765], ["O", "2a", 0, 0, 0.483], ["O", "2a", 0, 0, 0.6845], ["O", "2a", 0, 0, 0.8719], ["O", "4b", 0, 0.5, 0.0828], ["O", "4b", 0, 0.5, 0.2808]], "relaxed_in": "r²SCAN+U (U = 1 eV on Cr)", "starting_structure": "a calculated one, made by putting other elements into a structure from the Materials Project or the Crystallography Open Database and relaxing it with the learned potential PET-OMat"}, "ground_state": {"method": "r²SCAN+U", "program": "dft", "energy_above_hull_meV_per_atom": 22, "magnetic_order": "antiferromagnetic"}, "notes_on_the_results": {"notes": ["Where the gap without exact exchange is narrow or closed, as it is here, HSE06's electronic permittivity can be far off."]}, "run_times": {"this_property": ["HSE06 single point (24 atoms, 36 k-points, spin-polarised): 87 s on 16 vCPUs (AMD EPYC).", "HSE06 DFPT permittivity and Born charges with their ground state (24 atoms, 36 k-points, further k-points of its own for the field's response, spin-polarised): 6.4 min on 32 vCPUs (AMD EPYC).", "Together these used 3.8 vCPU-hours."]}}